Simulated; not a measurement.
{"formula": "AuAlS2", "space_group": "P6_3/mmc", "property": "elastic stiffness", "method": {"name": "r²SCAN, from the stresses under strains of about 1% with the atoms relaxed, at 0 K", "program": "dft", "known_error": "In our tests of r²SCAN on semiconductors and insulators without moments, the bulk modulus was typically 6% from the measured one (167 crystals), and the shear modulus 4%, mostly too high (57)."}, "notes": ["The constants are the independent ones, in Voigt's notation, with x along a and y in the plane of a and b.", "The first three moduli are a polycrystal's, as Hill's means of Reuss's and Voigt's bounds, and they give the sound speeds and the Debye temperature. The hydrostatic bulk modulus is a single crystal's, in the limit of zero pressure. The minimum conductivity is Cahill's estimate of what vibrations alone would carry in the same solid fully disordered, at high temperature, and isn't the crystal's.", "An elastically stable crystal can still have unstable vibrations.", "The values leave out spin–orbit coupling.", "The remaining notes are on the crystal's structure and ground state.", "The gap in r²SCAN is typically 20 to 30% too narrow, by our tests."], "caution": "Some of these results are doubtful; see the notes after them.", "values": {"bulk_modulus_GPa": 87.9, "shear_modulus_GPa": 33.7, "young_modulus_GPa": 89.7, "poisson_ratio": 0.33, "elastically_stable": true, "elastic_constants_GPa": {"C11": 122, "C12": 39.9, "C13": 51.5, "C33": 349, "C44": 13.4}, "density_g_per_cm3": 6.17, "hydrostatic_bulk_modulus_GPa": 78.2, "bulk_modulus_bounds_GPa": [78.2, 97.6], "shear_modulus_bounds_GPa": [23.9, 43.5], "universal_anisotropy_index": 4.4, "bulk_over_shear_modulus": 2.61, "young_moduli_along_x_y_z_GPa": [105, 105, 316], "linear_compressibilities_along_x_y_z_per_TPa": [5.82, 5.82, 1.15], "longitudinal_sound_speed_km_per_s": 4.64, "transverse_sound_speed_km_per_s": 2.34, "mean_sound_speed_km_per_s": 2.62, "debye_temperature_K": 291, "minimum_lattice_thermal_conductivity_W_per_m_K": 0.72}, "structure": {"cell": {"a": 3.541, "c": 14.285}, "sites": [["Au", "2c", "1/3", "2/3", 0.25], ["Al", "2a", 0, 0, 0], ["S", "4f", "1/3", "2/3", 0.089]], "relaxed_in": "r²SCAN", "starting_structure": "a calculated one, made by putting other elements into a structure from the Materials Project or the Crystallography Open Database and relaxing it with the learned potential PET-OMat"}, "ground_state": {"method": "r²SCAN", "program": "dft", "energy_above_hull_meV_per_atom": 0, "magnetic_order": "none"}, "notes_on_the_results": {"notes": ["The crystal is so anisotropic that its polycrystal's shear modulus, and what follows from that, is only a rough guide."]}, "run_times": {"this_property": ["r²SCAN relaxation in a fixed cell for the elastic constants, 3 runs (8 atoms, 128 k-points): from 8 s (1 step) to 17 s (3 steps) on 4 vCPUs (AMD EPYC), summing to 42 s.", "r²SCAN relaxation in a fixed cell for the elastic constants, 2 runs (8 atoms, 128 k-points): 8 s (3 steps) and 12 s (4 steps) on 16 vCPUs (AMD EPYC).", "Together these used 8.1 vCPU-minutes."]}}